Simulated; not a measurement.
{"formula": "Tm5Pd2In4", "space_group": "Pbam", "property": "relaxed structure and formation energy", "method": {"name": "r²SCAN", "program": "our DFT code", "known_error": "On compounds of trivalent lanthanides with 4f in the core in our tests, it missed measured volumes by 1.5% and five formation enthalpies by 0.1 eV per atom on average. Its competing phases and elements may have used any of our builds. Put on one zero, their energies agreed within 0.13 meV per atom in nine of ten, but about one magnetic run in fifty ended in another state."}, "notes": ["A learned potential took the relaxation's first steps, and DFT finished it. No distortion of lower symmetry was looked for, except any that an order of spins or orbitals brings, so the crystal may be unstable against one.", "The hull is built from a list of measured and predicted phases of these elements, in the same method. Most of those were relaxed by a learned potential and then loosely by DFT, which in a few left the potential's cell as it was.", "The states at the Fermi level are averaged over about 0.1 eV.", "A label such as Tm1 counts that element's sites, in the structure's order.", "Our list of phases has no other structure of this formula, so none was compared.", "Tm is calculated as trivalent, with its 4f electrons held in the core, so their moment and levels are left out. Its PAW file is pslibrary's, regenerated with an added f projector that was set by agreement with VASP.", "Holding 4f in the core leaves false steps in formation energy from one lanthanide to the next. The energy above the hull mostly cancels these steps. A frozen 4f shell overstates the lanthanides' contraction."], "values": {"formation_energy_eV_per_atom": -0.807, "energy_above_hull_meV_per_atom": 0, "band_gap_eV": 0.0, "states_at_fermi_level_per_eV_per_atom": 0.53, "unenhanced_sommerfeld_coefficient_mJ_per_K2_per_mol_of_atoms": 1.25, "density_g_per_cm3": 9.85, "volume_Å3_per_atom": 23.25, "magnetic_order_without_4f_moments": "none", "dimensions_of_bonding": 3, "is_polar": false, "nearest_neighbours_Å": {"Tm–Pd": 2.78, "Pd–In": 2.91, "Tm–In": 3.16}, "neighbours": {"Tm1": "8 In (4 at 3.17 and 4 at 3.29 Å) and 4 Tm (2 at 3.38 and 2 at 3.59 Å) [cuboctahedron]", "Tm2": "2 Pd at 2.78 Å (80° apart), 6 In (2 at 3.16, 2 at 3.25 and 2 at 3.33 Å) and 5 Tm at 3.38 to 3.68 Å", "Tm3": "4 Pd (2 at 2.91 and 2 at 2.92 Å), 6 In (2 at 3.28, 2 at 3.29 and 2 at 3.36 Å) and 3 Tm (2 at 3.59 and 1 at 3.68 Å)", "Pd": "6 Tm (2 at 2.78, 2 at 2.91 and 2 at 2.92 Å) and 3 In (1 at 2.91, 1 at 2.98 and 1 at 3.23 Å)", "In1": "2 Pd at 2.91 and 3.23 Å, 8 Tm at 3.25 to 3.36 Å and 3 In (1 at 3.26 and 2 at 3.59 Å)", "In2": "1 Pd at 2.98 Å, 8 Tm at 3.16 to 3.33 Å and 3 In (1 at 3.26 and 2 at 3.59 Å)"}, "shortest_distances_of_other_pairs_Å": {"Pd–Pd": 3.59}, "lowest_mixture_of_other_formulas": [{"formula": "Tm11Pd4In9", "space_group": "Cmmm", "share_of_atoms": 0.935, "formation_energy_eV_per_atom": -0.79, "structure_is_by_analogy": true}, {"formula": "Tm2Pd2In", "space_group": "P4/mbm", "share_of_atoms": 0.065, "formation_energy_eV_per_atom": -0.968, "structure_is_from": "the Materials Project"}], "energy_above_that_mixture_meV_per_atom": -5}, "structure": {"cell": {"a": 7.934, "b": 17.967, "c": 3.588}, "sites": [["Tm", "2a", 0, 0, 0], ["Tm", "4g", 0.1178, 0.4166, 0], ["Tm", "4g", 0.2457, 0.2197, 0], ["Pd", "4h", 0.0301, 0.3045, 0.5], ["In", "4h", 0.0759, 0.8506, 0.5], ["In", "4h", 0.2086, 0.5678, 0.5]], "relaxed_in": "r²SCAN", "before_relaxation": {"source": "a calculated one from the Materials Project", "space_group": "Pbam", "cell": {"a": 8.064, "b": 18.084, "c": 3.586}, "sites": [["Tm", "2a", 0, 0, 0], ["Tm", "4g", 0.1119, 0.4172, 0], ["Tm", "4g", 0.2387, 0.2196, 0], ["Pd", "4h", 0.0237, 0.3032, 0.5], ["In", "4h", 0.083, 0.8516, 0.5], ["In", "4h", 0.2131, 0.5686, 0.5]]}}, "measured": ["The measured magnetic order is antiferromagnetic, in an incommensurate pattern, at 1.4 K, by neutron diffraction, on a powder (Baran et al., Journal of Alloys and Compounds, 2021). The calculation holds the 4f electrons of Tm in the core, and so leaves out their moments.", "The measured Néel temperature is 4.3 K, by magnetic susceptibility, on a polycrystal (Baran et al., Journal of Alloys and Compounds, 2021). The calculation holds the 4f electrons of Tm in the core, and so leaves out their moments.", "A real order can be non-collinear, or repeat over a longer distance than any of the few arrangements that are calculated."], "notes_on_the_results": {"notes": ["The formation energy is relative to hcp Tm (taken without spin, though weak 5d moments would lower that metal by about 25 meV per atom in r²SCAN with 4f frozen), fcc Pd (ferromagnetic in r²SCAN, unlike the real metal; the moments lower that metal by about 10 meV per Pd atom) and tetragonal In.", "The relaxed crystal is itself among the listed phases, one from the Materials Project, and the Materials Project or the COD lists a sample in its space group.", "No lower state came from starting with parallel spins."]}, "run_times": {"relaxation_and_ground_state": ["The learned potential PET-OMat, first guess at the structure, which DFT may not use (22 atoms): 13 s on 4 vCPUs (AMD EPYC).", "Our DFT code, r²SCAN single point, 2 runs (22 atoms): 35 s (60 k-points, light settings) and 47 s (20 k-points, spin-polarised) on 4 vCPUs (AMD EPYC).", "Our DFT code, r²SCAN single point, 3 runs (22 atoms): from 21 s to 25 s (both of those: 60 k-points, spin-polarised, light settings) on 16 vCPUs, summing to 69 s.", "Our DFT code, r²SCAN relaxation (22 atoms, 72 k-points, 5 steps): 28 s on 16 vCPUs (AMD EPYC).", "Our DFT code, r²SCAN single point with band energies (22 atoms, 96 k-points, bands at 118 k-points): 35 s on 16 vCPUs (AMD EPYC).", "Together these used 42 vCPU-minutes."]}}